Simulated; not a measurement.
{"formula": "La4Zn3", "space_group": "R-3m", "property": "Bader charges", "method": {"name": "r²SCAN, with Bader's analysis of the density", "program": "our DFT code", "known_error": "In our tests on over 100 crystals, our DFT code's and VASP's mean charges of an element differed by 0.01 e in the median, and by about 0.3 e at most, in perchlorates, where our DFT code's match a calculation with all the electrons."}, "notes": ["Sites are numbered by element in the order of the structure's list, and are given only where an element's atoms differ by 0.05 e or more.", "A Bader charge is not an oxidation state: in a salt it's usually smaller, and in an alloy it also counts how the atoms share the space.", "Our own script averages the atoms' charges, and gives any maximum of the density on a bond between two like atoms of a non-metal or metalloid to those atoms.", "Electrons between the atoms, as in an electride, count as an atom's unless the density has a maximum there."], "values": {"mean_charges_e": {"La": 0.98, "Zn": -1.31}, "charges_of_unlike_sites_e": {"La1": 0.88, "La2": 1.09, "Zn1": -0.99, "Zn2": -1.47}, "mean_basin_volumes_Å3": {"La": 28.8, "Zn": 29.1}}, "structure": {"cell": {"a": 5.259, "c": 25.366}, "sites": [["La", "6c", 0, 0, 0.1278], ["La", "6c", 0, 0, 0.3797], ["Zn", "3a", 0, 0, 0], ["Zn", "6c", 0, 0, 0.2531]], "relaxed_in": "r²SCAN", "starting_structure": "a calculated one from the Alexandria database"}, "ground_state": {"method": "r²SCAN", "program": "our DFT code", "energy_above_hull_meV_per_atom": 75, "magnetic_order": "none"}, "run_times": {"this_property": ["Our DFT code, r²SCAN single point with Bader charges (7 atoms, 500 k-points): 22 s on 4 vCPUs (AMD EPYC)."]}}